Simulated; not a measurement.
{"formula": "MgGeO3", "space_group": "R-3", "property": "point defect", "of": {"defect": "interstitial Ge"}, "method": {"name": "DD-RSH-CAM supercell at one k-point, with the atoms held where r²SCAN left them after a search in PBEsol, and corrected for its size", "program": "VASP 6.6.1, with our DFT code for the band gap and the permittivities, and pydefect 0.10.1 for the correction", "known_error": "This sort of defect wasn't checked systematically, but donors' levels deeper than 0.1 eV were 0.4 eV from measured ones on average, and anion vacancies' 0.2 eV."}, "notes": ["Only its likeliest places were calculated, so a lower one may have been missed. Only the nearest neighbours are listed, so longer bonds may be left out.", "In our tests on nine oxides of Zn, Cd or main-group metals, DD-RSH-CAM's gap was always wider than the measured one, by 0.7 eV on average. So this gap may be too wide, and levels may lie nearer one edge or both than is given.", "Each charge's spin was chosen at a k-point that splits degenerate levels, and in PBEsol unless another came close there, so a higher one may be the true one.", "The remaining notes are on the crystal's structure and ground state.", "The measured crystal that matches it was made under high pressure, and may be only metastable at normal pressure.", "A real form can lie above another if it is made at high pressure or temperature. DFT can also misrank two forms, as r²SCAN puts rutile above anatase, and hcp Co above bcc.", "The gap in r²SCAN is typically 20 to 30% too narrow, by our tests."], "caution": "Some of these results are doubtful; see the notes after them.", "structure": {"cell": {"a": 4.943, "c": 13.749}, "sites": [["Mg", "6c", 0, 0, 0.1415], ["Ge", "6c", 0, 0, 0.3463], ["O", "18f", 0.0175, 0.3759, 0.9227]], "relaxed_in": "r²SCAN", "starting_structure": "a measured one from the Crystallography Open Database"}, "values": {"host_band_gap_eV": 7.68, "stable_charges": [4, 2, 0], "further_charges_may_be_stable": true, "transition_levels": [{"charges": "+4/+2", "above_valence_band_eV": 4.52, "below_conduction_band_eV": 3.16}, {"charges": "+2/0", "above_valence_band_eV": 5.79, "below_conduction_band_eV": 1.89}]}, "ground_state": {"method": "r²SCAN", "program": "our DFT code", "energy_above_hull_meV_per_atom": 9, "magnetic_order": "none"}, "notes_on_the_results": {"notes": ["Charges from +4 to 0 were calculated, in a supercell of 80 atoms whose images lie 9.9 Å apart. There, at one mean-value k-point, away from Γ, VASP relaxed 30 defect structures with PBEsol, and then, with r²SCAN, the best at each charge that the defect held. A relaxation stops, often at its first step in the second functional, once it is predicted to gain under 4 meV more in the first or 8 meV in the second, and that gain is counted. One that runs out of steps may have up to 50 meV left. The size correction (after Kumagai and Oba) uses a static permittivity of 10.2.", "VASP then ran DD-RSH-CAM on six of the defect's structures and on the perfect cell, with the atoms held. Those are the states that were stable in r²SCAN or might become so, and the hybrid hasn't tested any other charge. The valence-band top is the perfect cell's highest level, moved by r²SCAN's step from its k-point to the true top, and the gap of 7.7 eV is DD-RSH-CAM's by our DFT code. DD-RSH-CAM's share of exact exchange falls from 100% at short range to 30% at long range, which is the inverse of the crystal's electronic permittivity, and is half way between at 0.3 Å.", "As the Fermi level rises through the gap, the defect's charge goes from +4 to +2, then 0. (+4/+2) lies 4.52 eV above the valence-band top and 3.16 eV below the conduction-band bottom. It takes more than one electron at once (negative U), and there the charge +3 lies 0.39 eV higher. (+2/0) lies 5.79 eV above the valence-band top and 1.89 eV below the conduction-band bottom. It takes more than one electron at once (negative U), and there the charge +1 lies 0.47 eV higher. No negative state was found to be stable in the gap.", "Counting from the valence-band top, the study from r²SCAN's energies, in HSE06's gap of 5.9 eV, has (+4/+2) at 3.32 eV; (+2/0) at 4.64 eV. That puts (+4/+2) 2.61 eV and (+2/0) 1.30 eV below HSE06's conduction-band bottom.", "At a charge of +2, it has 5 O at 1.99 to 2.36 Å, and one Mg atom has moved 2.9 Å away from it. At a charge of 0, it has 4 O at 2.08 to 2.53 Å and 1 Ge at 2.20 Å. At a charge of +4, it has 6 O at 1.89 Å.", "At a charge of +1, DD-RSH-CAM leaves a force of 1.0 eV/Å, net of any in the perfect cell, on an atom of a localised state that misses being stable by 0.47 eV, so that state might gain up to some tenths of an eV by relaxing.", "Where this defect's charge is +3 or +2, an atom has left its site, or a carrier lies some way off, so the defect has no clear centre. The size correction's point charge is then put at whichever of several places, among the defect's parts, makes the correction largest. One point charge describes so extended a defect only roughly, so those energies and their levels are less sure.", "No run was made at a negative charge, since the search stops where PBEsol shows no level of the defect's own for more electrons, so such a state isn't ruled out. At charges of +4, +2 and 0, eight of the structures began with this Ge exchanged with a nearby Mg. Low-lying results were relaxed at neighbouring charges too. The promising ones were relaxed with r²SCAN too, and were to count only where they lay over 0.05 eV below the best other structure. In VASP's runs with r²SCAN, those led to a lower structure than the rest of the search did, by 0.43 eV at +4, 1.26 eV at +3 and 1.44 eV at +2. At +4 the hybrid was run both on the best of those structures and on the best other one, and took the lower by its own energies. At +4 that is the other one, from the rest of the search, which isn't r²SCAN's choice. At +3 and +2 this Ge has taken the place of one Mg, and lies 0.14 to 0.18 Å from that site. So the defect is there really Ge on Mg's site, with an interstitial Mg 3.00 Å away. At +2 that Mg has 6 O at 1.99 to 2.04 Å and 1 Ge at 2.42 Å. No barrier between the forms was calculated, so a higher one may persist, with other levels. Not every stable charge has that form, and a level between two forms holds only in equilibrium, since the atoms have to change places. At +4 a structure with this Ge on Mg's site and one with it as an ordinary interstitial are about equally low, so which of them the defect takes is uncertain. Once this Ge has the site of one Mg, and that atom lies about 3.2 Å away or more, the two are taken as separate defects, and aren't counted here. Those may together cost less.", "The remaining notes are on the crystal's structure and ground state.", "The crystal lies 9 meV per atom above another structure of this formula, a measured one (COD 9000963) in space group C2/c."]}, "run_times": {"this_property": ["Our DFT code, r²SCAN DFPT permittivity and Born charges with their ground state (10 atoms, 100 k-points, further k-points of its own for the field's response): 8 s on 16 vCPUs (AMD EPYC).", "Our DFT code, RPA@r²SCAN dielectric matrix at one q-point with its ground state (10 atoms, 9 k-points, 870 empty bands, 150 eV screening cutoff): 17 s on 4 vCPUs (AMD EPYC).", "Our DFT code, DD-RSH-CAM single point (10 atoms, 4×4×4 k-mesh): 16 s on 16 vCPUs (AMD EPYC).", "Our DFT code, DD-RSH-CAM's screened stand-in single point with band energies (10 atoms, 4×4×4 k-mesh, bands at 2 k-points): 27 s on 16 vCPUs (AMD EPYC).", "Our DFT code, r²SCAN single point (10 atoms, 100 k-points): 6 s on 4 vCPUs (AMD EPYC).", "Our DFT code, HSE06 single point with band energies (10 atoms, 4×4×4 k-mesh, bands at 2 k-points): 13 s on 16 vCPUs (AMD EPYC).", "Our DFT code, r²SCAN single point with band energies (10 atoms, 6×6×6 k-mesh, bands at 4 k-points): 7 s on 4 vCPUs (AMD EPYC).", "Our DFT code, r²SCAN DFPT Γ-point phonons, permittivity and Born charges with their ground state (10 atoms, 100 k-points, further k-points of its own for the field's response): 8 s on 16 vCPUs (AMD EPYC).", "pydefect, finite-size charge corrections, 33 runs: 2 to 4 s each on 4 vCPUs, summing to 92 s.", "Its runs, timed or not, include those on the perfect crystal, and the semilocal search for the defect's structures."]}}